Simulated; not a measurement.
{"formula": "Cd(H2PO3)2·H2O", "space_group": "P-1", "property": "Seebeck coefficient against doping and temperature", "of": {"carriers": "electrons"}, "method": {"name": "Boltzmann equation at a constant relaxation time, on HSE06's bands with spin–orbit coupling, as our own script fitted them to its levels and r²SCAN's", "program": "The DFT code and BoltzTraP2 26.3.1", "known_error": "In our only tests with gaps over 1 eV in r²SCAN, on three oxides and TiCoSb, whose gaps reach 2.2 eV, it fell short of all 14 measured coefficients, typically by a third."}, "notes": ["BoltzTraP2 interpolated the bands from 271 k-points that symmetry leaves distinct, and misses further points near the edges by about 2 meV.", "Each mass is that of one parabolic band with as many electrons and the same conductivity or Seebeck coefficient.", "The values without an axis are for grains of all orientations side by side. In so low a symmetry the axes are the conductivity's principal ones, which are found anew at each doping and temperature.", "While one sign of carrier conducts, the coefficient depends on how the relaxation time changes with energy, and not on its length. The second set of values has scattering in proportion to the density of states, which in doped crystals missed measurements by more, nearly always falling short, and sometimes had the wrong sign.", "The highest power factor is sought among the dopings of 10¹⁷ to 10²¹ per cm³ that give the coefficient the carriers' own sign, and leave the Fermi level within 0.5 eV of the gap.", "Doping only moves the Fermi level in the static crystal's bands, which is crude at 10²¹ per cm³. Phonon drag and polarons are left out, and whether the crystal can be so doped or so heated isn't calculated.", "The remaining notes are on the crystal's structure and ground state.", "The gap in r²SCAN+rVV10 is typically 20 to 30% too narrow, by our tests."], "structure": {"cell": {"a": 6.739, "b": 7.369, "c": 7.902, "alpha": 113.59, "beta": 111, "gamma": 94.9}, "sites": [["Cd", "2i", 0.0706, 0.2651, 0.3712], ["H", "2i", 0.1368, 0.8435, 0.0646], ["H", "2i", 0.1357, 0.4377, 0.9404], ["H", "2i", 0.31, 0.7698, 0.9758], ["H", "2i", 0.3714, 0.9501, 0.5994], ["H", "2i", 0.3944, 0.2551, 0.1264], ["H", "2i", 0.4841, 0.3104, 0.6987], ["P", "2i", 0.188, 0.2582, 0.8401], ["P", "2i", 0.3888, 0.7477, 0.5311], ["O", "2i", -0.0018, 0.0799, 0.7678], ["O", "2i", 0.1577, 0.7758, 0.9397], ["O", "2i", 0.1908, 0.6217, 0.5213], ["O", "2i", 0.2508, 0.2716, 0.6788], ["O", "2i", 0.3686, 0.6744, 0.3094], ["O", "2i", 0.3888, 0.2529, 0.3262], ["O", "2i", 0.4083, 0.2571, 0.0043]], "relaxed_in": "r²SCAN+rVV10", "starting_structure": "a measured one from the Crystallography Open Database"}, "values": {"net_doping_per_cm3": [1e+18, 1e+19, 1e+20, 1e+21], "seebeck_coefficient_microvolt_per_K": {"300 K": [-607, -409, -215, -50], "600 K": [-674, -476, -278, -88], "900 K": [-706, -508, -309, -112]}, "seebeck_coefficient_with_scattering_by_density_of_states_microvolt_per_K": {"300 K": [-571, -374, -189, -42], "600 K": [-654, -456, -261, -78], "900 K": [-692, -493, -296, -102]}, "seebeck_coefficient_by_axis_microvolt_per_K": {"best conducting": {"300 K": [-608, -410, -216, -53], "600 K": [-678, -479, -282, -94], "900 K": [-712, -514, -316, -120]}, "second": {"300 K": [-608, -410, -216, -46], "600 K": [-670, -472, -274, -76], "900 K": [-698, -499, -300, -96]}, "third": {"300 K": [-592, -394, -202, -46], "600 K": [-663, -464, -267, -82], "900 K": [-697, -498, -300, -105]}}, "conductivity_over_relaxation_time_1e18_per_ohm_m_s": {"300 K": [0.02, 0.2, 1.9, 17], "600 K": [0.018, 0.18, 1.8, 16], "900 K": [0.017, 0.17, 1.7, 15]}, "conductivity_over_relaxation_time_by_axis_1e18_per_ohm_m_s": {"best conducting": {"300 K": [0.033, 0.33, 3.3, 31], "600 K": [0.032, 0.32, 3.2, 30], "900 K": [0.03, 0.3, 3.0, 28]}, "second": {"300 K": [0.019, 0.19, 1.9, 17], "600 K": [0.018, 0.18, 1.8, 16], "900 K": [0.016, 0.16, 1.6, 14]}, "third": {"300 K": [0.0062, 0.061, 0.58, 4.5], "600 K": [0.0052, 0.052, 0.51, 4.2], "900 K": [0.0046, 0.046, 0.45, 3.9]}}, "fermi_level_above_the_conduction_band_bottom_eV": {"300 K": [-0.12, -0.06, 0.01, 0.15], "600 K": [-0.29, -0.17, -0.04, 0.15], "900 K": [-0.48, -0.3, -0.11, 0.13]}, "conductivity_mass_in_electron_masses": {"300 K": [1.4, 1.4, 1.5, 1.6], "600 K": [1.5, 1.5, 1.6, 1.7], "900 K": [1.7, 1.7, 1.7, 1.9]}, "seebeck_mass_in_electron_masses": {"300 K": [2.4, 2.4, 2.3, 1.7], "600 K": [2.0, 2.0, 2.0, 1.5], "900 K": [1.7, 1.7, 1.7, 1.4]}, "highest_power_factor_over_relaxation_time_1e10_W_per_m_K2_s": {"300 K": 9.7, "600 K": 18, "900 K": 24}, "doping_at_that_power_factor_per_cm3": {"300 K": 2e+20, "600 K": 4e+20, "900 K": 4e+20}, "seebeck_coefficient_at_that_power_factor_microvolt_per_K": {"300 K": -160, "600 K": -171, "900 K": -180}, "gap_of_these_bands_eV": 6.98}, "ground_state": {"method": "r²SCAN+rVV10", "program": "dft", "energy_above_hull_meV_per_atom": 9, "magnetic_order": "none"}, "notes_on_the_results": {"notes": ["The bands are r²SCAN's, corrected by a fit to HSE06's own levels at 37 k-points. Near the edges the fit misses a point that is left out of it by about 6 meV, on average.", "The bands have a gap of 6.98 eV, against a gap of 5.83 eV in r²SCAN with spin–orbit coupling.", "Within 0.3 eV of their bottom, the conduction bands have minima at a point near k = (0.05, −0.27, 0.15) (2 valleys). Here k is in the reciprocal axes of the conventional cell. Valleys with a barrier of under 15 meV between them count as one."]}, "run_times": {"this_property": ["r²SCAN single point, 2 runs (32 atoms): 7 s (36 k-points) and 15 s (150 k-points) on 16 vCPUs (AMD EPYC).", "r²SCAN single point with band energies, 3 runs (32 atoms, 36 k-points): from 11 s (bands at 53 k-points) to 18 s (bands at 125 k-points) on 16 vCPUs (AMD EPYC), summing to 41 s.", "r²SCAN+SOC single point with band energies, 6 runs (32 atoms, 36 k-points): from 19 s (bands at 7 k-points) to 55 s (bands at 71 k-points) on 16 vCPUs (AMD EPYC), summing to 3.8 min.", "Gaussian-process model of a hybrid's correction to the bands, 3 runs: 2 to 3 s each on 4 vCPUs (Intel Xeon), summing to 7 s.", "HSE06+SOC single point with band energies, 2 runs (32 atoms, 12 k-points, light settings): 1.8 min (bands at 12 k-points) and 2.0 min (bands at 18 k-points) on 16 vCPUs (AMD EPYC).", "BoltzTraP2, band interpolation and Boltzmann transport (32 atoms, 15 bands, 271 irreducible k-points): 6 s on 4 vCPUs (Intel Xeon).", "BoltzTraP2, band interpolation and search for valleys (32 atoms, 15 bands, 271 irreducible k-points): 3 s on 4 vCPUs (Intel Xeon).", "Together these used 2.3 vCPU-hours."]}}